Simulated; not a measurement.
{"material": "amorphous Si₅₄Li₃₀Al₁₆ oxide", "nominal_atomic_percent": {"Al": 6.48, "Li": 12.15, "O": 59.51, "Si": 21.86}, "how_its_cells_were_made": "The learned potential PET-MAD-S 1.6 cooled 6 melts of about 100 atoms (starting temperature 3900 to 4400 K) at 110 to 120 K/ps, with its pressure corrected to DFT's, to 45% of their starting temperature, and then to 300 K in a few ps. VASP, in r²SCAN+rVV10 without spin, then relaxed each glass's atoms and volume at 0 K. Springs kept the hot anions from pairing. So fast a quench leaves more disorder than a real glass has, and the composition may really crystallise or unmix.", "cells": 6, "density": {"method": "The volume that VASP's r²SCAN+rVV10 gave after the learned potential's quench.", "known_error": "It was 4% from the measured density (root mean square) in 45 oxide glasses and dense films.", "g_per_cm3": 2.39}, "thermal_conductivity": {"method": "Calculated by the harmonic theory of Allen and Feldman, in r²SCAN+rVV10 without spin, by our plane-wave PAW DFT code. That relaxed each cell's atoms again at its volume, to 0.003 eV/Å, and found its force constants by perturbation theory, at 500 eV and Γ. They were interpolated to 4×4×4 wavevectors, with the long-ranged forces of the Born charges. A mode's diffusivity sums its couplings to the others by the heat flux, and we gave that sum's delta function a Gaussian's standard deviation of 1.4 to 1.5 meV, which is four spacings of the lower half of the modes. The modes have Bose–Einstein statistics, and the structure is frozen at every temperature. Anharmonicity, the long free paths of sound waves, any electrons' heat and a film's interfaces are left out.", "known_error": "It usually reads low, and it failed its check on films. For about 55 bulk oxide glasses at room temperature, it gave a median 0.8 of the measured value, and 0.65 to 1.1 for eight in ten. About a quarter of those were measured as diffusivities, which we multiplied by our own heat capacities. For 19 oxide and nitride films the median was 0.8 too, but that range was 0.5 to 1.6, and it predicted the changes between one laboratory's films no better than assuming none. In–Zn and In–Ga–Zn oxides read 0.45 to 0.75, and no oxide of Hf or Zr could be checked. Other temperatures are nearly unchecked, and the cold values can be much lower still, as Si₃N₄'s was at 100 K.", "numerical_tests": "In tests on three to fourteen oxide cells each, other k-points, a higher cutoff or HSE06 moved the value at 300 K by under 2%. Twice the atoms moved Al₂O₃'s by 2%, and SiO₂'s by −1 ± 8%. VASP's force constants, with our own sum, agreed within 3% in two cells.", "at_300_k_w_per_m_k": 1.02, "its_standard_error_over_the_cells": 0.02, "by_cell_at_300_k_w_per_m_k": {"1": 1.01, "2": 1.03, "3": 1.05, "4": 0.948, "5": 1.0, "6": 1.06}, "thermal_diffusivity_at_300_k_mm2_per_s": 0.495, "by_temperature_w_per_m_k": {"100 K": 0.477, "150 K": 0.685, "200 K": 0.832, "250 K": 0.938, "300 K": 1.02, "400 K": 1.12, "500 K": 1.18, "600 K": 1.23}}, "minimum_thermal_conductivity": {"method": "Cahill and Pohl's formula, for comparison, with the speeds of sound from Voigt's averages of VASP's r²SCAN+rVV10 elastic constants. For those a learned potential proposed how the ions follow a strain.", "known_error": "For about 75 oxides and nitrides, the value at 300 K was a median 1.0 times the measured one, and 0.7 to 1.6 for eight in ten. Such cells' Young's moduli average about a fifth under the measured ones, so the speeds are probably a tenth low.", "longitudinal_and_transverse_speeds_km_per_s": [5.86, 3.53], "at_300_k_w_per_m_k": 1.1, "at_high_temperature_w_per_m_k": 1.3}, "thermodynamics": {"method": "Our harmonic sums over the same r²SCAN+rVV10 modes of our DFT code, at constant volume.", "known_error": "They weren't checked against measurements. They leave out anharmonicity, expansion, the glass transition and the configurational entropy.", "heat_capacity_j_per_g_k": {"100 K": 0.298, "150 K": 0.48, "200 K": 0.632, "250 K": 0.756, "300 K": 0.857, "400 K": 1.01, "500 K": 1.1, "600 K": 1.17}, "vibrational_entropy_at_300_k_j_per_k_and_mole_of_atoms": 14.6, "zero_point_energy_mev_per_atom": 96.1}, "vibrations": {"method": "Our sums over the same harmonic r²SCAN+rVV10 modes and Allen–Feldman diffusivities of our DFT code, with the cells pooled. A participation ratio is 1 where all atoms share a mode's energy equally.", "known_error": "They weren't checked against measurements. In four cells of various glasses, VASP's wavenumbers agreed within about 5 cm⁻¹ (root mean square). So small a cell describes the lowest band poorly, and overstates a localised mode's participation ratio.", "columns": ["per cent of the modes", "their mean diffusivity in mm²/s", "per cent of the conductivity at 300 K", "their mean participation ratio at Γ", "per cent of the infrared intensity at Γ, by the Born charges of every cell"], "by_wavenumber_per_cm": {"0 to 100": [5.1, 0.937, 15.2, 0.46, 0.2], "100 to 200": [12.6, 0.677, 26.2, 0.46, 1.7], "200 to 300": [13.4, 0.553, 21.3, 0.44, 3.1], "300 to 400": [14.0, 0.46, 16.5, 0.45, 6.6], "400 to 500": [12.4, 0.364, 10.1, 0.45, 11.6], "500 to 600": [7.4, 0.28, 3.9, 0.35, 5.4], "600 to 700": [6.6, 0.294, 2.9, 0.31, 5.9], "700 to 800": [6.5, 0.217, 1.7, 0.26, 5.3], "800 to 900": [3.6, 0.098, 0.4, 0.13, 7.1], "900 to 1000": [5.7, 0.128, 0.5, 0.12, 21.4], "1000 to 1100": [7.4, 0.222, 0.9, 0.19, 21.1], "1100 to 1200": [4.6, 0.255, 0.5, 0.14, 9.4], "1200 to 1300": [0.7, 0.192, 0.0, 0.05, 1.3]}}, "dielectric_response": {"method": "Perturbation theory in r²SCAN+rVV10 by our DFT code, on a shifted 2×2×2 mesh, with the ions' part from the harmonic modes at Γ. One soft mode can dominate that part in a cell, so these are medians over every cell.", "known_error": "These weren't themselves checked against measurements. In 356 oxide cells both constants were a median 2% above those of a method in VASP, whose static constant erred by about 25% against measured oxides. That one was 1.6 to 1.8 times too high for five of nine films with much La or Zr, and only 0.4 to 0.6 of the four highest measured constants, those of Nb₂O₅, SrTa₂O₆, LaLuO₃ and a bismuth borate.", "electronic_dielectric_constant": 2.33, "static_dielectric_constant": 5.52, "mean_born_charges_e": {"Al": 2.66, "Li": 1.05, "O": -1.65, "Si": 3.11}}, "run_times": ["r²SCAN+rVV10 relaxation, perturbation theory with a field and Allen–Feldman sums in our DFT code, 6 runs (97 to 103 atoms): 263 to 504 s each on 16 vCPUs (AMD EPYC)."]}